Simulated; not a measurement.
{"formula": "MnC4N6", "space_group": "Pnnm", "property": "magnetocrystalline anisotropy and orbital moments", "method": {"name": "r²SCAN with spin–orbit coupling, in the projected form, by second variation, without the spins' canting", "program": "dft", "known_error": "On insulators with first-row d³ or high-spin d⁵ ions in our tests, it missed the measured anisotropy by up to 0.35 meV per magnetic atom. On eight of those in the DFT code, second variation missed by up to 0.13 meV, which was half of that crystal's measured value, and gave the wrong sign for one with a tiny anisotropy. r²SCAN has no unique form for spins that can tilt. On 60 random magnets with small cells, in the DFT code but with older PAW data and coarser k-meshes, the spin–orbit part in its multicollinear form, which we trust less, differed from the projected form's by a median of 21%, and had the other sign for 6."}, "notes": ["In the calculated order, spins are opposed in all of the Mn–Mn pairs at 6.09 Å and in none at 6.20 Å. The real crystal's pattern can be another.", "The anisotropy is for 0 K, and includes the dipolar energy.", "The remaining notes are on the crystal's structure and ground state.", "r²SCAN can choose the wrong magnetic order, or give one to a crystal that really has none."], "caution": "Some of these results are doubtful; see the notes after them.", "values": {"anisotropy_constant_MJ_per_m3": 0.0097, "anisotropy_energy_meV_per_magnetic_atom": 0.01, "easy_axis": "a", "hard_axis": "b", "direction_is_clear_of_the_known_error": false}, "structure": {"cell": {"a": 6.195, "b": 7.284, "c": 7.545}, "sites": [["Mn", "2a", 0, 0, 0], ["C", "8h", 0.2459, 0.3488, 0.1503], ["N", "4g", 0.1812, 0.2807, 0], ["N", "8h", 0.2072, 0.899, 0.2084]], "relaxed_in": "r²SCAN", "starting_structure": "a measured one from the Crystallography Open Database"}, "ground_state": {"method": "r²SCAN", "program": "dft", "energy_above_hull_meV_per_atom": 301, "magnetic_order": "antiferromagnetic"}, "notes_on_the_results": {"notes": ["Spin–orbit coupling is added to the collinear state by second variation. In r²SCAN the spin moments within atomic spheres are Mn ±4.17 μB. Without spin–orbit coupling, and on a rough k-mesh, the gap is about 3.0 eV.", "The easiest direction comes out as a. Spins along c cost 0.0103 meV per magnetic atom more, and along b, the hardest, 0.0468. The barrier between the first two is K = 0.0097 MJ/m³, to within about 0.0001 from the k-points and their smearing. K is less than semilocal functionals usually miss by in an insulator, so which direction is easier isn't settled.", "In meV per magnetic atom, the energy along c less that along a is made of −0.0002 from spin–orbit coupling in second variation and +0.0105 from the dipolar fields between the atoms (without a sample's shape). Half the change in each element's spin–orbit energy is Mn +0.0049, C −0.0023, N −0.0028. That splits what two elements cause together equally between them, and would add up to the first part if second order were exact.", "Orbital moments projected on orthogonalised (Löwdin) atomic orbitals are all under 0.002 μB.", "The elements' parts nearly cancel, so second variation may be far off a self-consistent result.", "The dipolar part is summed over the spin density of the run without spin–orbit coupling. It leaves out each atom's field on itself, taking an atom to be all the points that lie nearest to it. With touching spheres as the atoms, it would be +0.0147 meV per magnetic atom, in place of +0.0105.", "In its projected form, r²SCAN sees the spin density only along the direction that is being tested, so a tilt of the spins away from that direction has no exchange field. Symmetry lets the spins cant when they lie along some of these directions. The projected form leaves out the energy of that canting, which can exceed the whole anisotropy, and reverse its sign. Second variation in the multicollinear form, which includes canting but can also give an ion a false anisotropy, above all one of spin ½, would make the whole energy along c less that along a −0.0064 meV per magnetic atom, in place of +0.0103, and c the easiest direction.", "The finest k-mesh has 288 points, with a smearing of 0.05 eV. The directions are compared by their free energies at that smearing. The PAW data and the cutoff, of 561 eV, are the defaults of the DFT code.", "The remaining notes are on the crystal's structure and ground state.", "Without a U, the gap in r²SCAN of a compound with moments on an open d shell can be several times too narrow."]}, "run_times": {"this_property": ["r²SCAN single point (22 atoms, 36 k-points, spin-polarised): 20 s on 4 vCPUs (Intel Xeon).", "NumPy and SciPy, dipolar sum over the spin density: 27 s on 4 vCPUs (Intel Xeon).", "r²SCAN single point with force-theorem magnetic anisotropy, continued from the converged state, 2 runs (22 atoms, 36 k-points, 288-point k-mesh for the non-self-consistent bands, spin-polarised): 3.3 to 5.4 min each on 4 vCPUs (Intel Xeon).", "Together these used 38 vCPU-minutes."]}}